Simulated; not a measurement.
{"film": "amorphous In–Ga oxide (In:Ga = 3:1)", "defect": "one added H", "method": "Plane-wave PAW DFT in VASP 6.6.1, with the potentials In_d, Ga_d_GW, Zn, O and H, at 450 eV, in a periodic amorphous cell of about 72 metal atoms, made self-consistent at the one k-point (¼, ¼, ¼). Each run begins with a rough one in PBEsol, which in a charged cell gives a BRMIX warning, as it starts from neutral atoms. Every run is a single point at a structure that r²SCAN relaxed in our DFT code, in a cell that a learned potential had quenched. A defect's structure is a minimum from a search about one site. It needn't be the lowest there, nor its charge the stable one. The cell has one defect for about 100 O, and a uniform background cancels any charge. Its O are matched to the perfect film's by the least movement, which also names any vacant site, and a distance from the defect is from the nearest of that site and its H. r²SCAN and LAK are meta-GGAs, and HSE06 is a screened hybrid. A shift is a core electron's binding energy, as XPS sees it, less its element's mean in the perfect cell. An initial-state shift has no hole, and is that of the depth of r²SCAN's 1s level, for the metals too. A shift with the hole comes from the cost in total energy of taking an electron from one atom's O 1s, In 3d, Ga 2p or Zn 2p shell and out of the cell, while the valence electrons relax, without spin, and the atoms and the other core electrons are held. That cost less the 1s level's depth is set against its mean over eight O, or two atoms of that metal, drawn at random from the perfect cell, and the difference is added to the initial-state shift. A defect's cell is aligned with the perfect one on the levels of the half of the atoms that lie furthest from the defect. The atoms described are any hydroxyl's O, the nearest metal to any H on metal and, where electrons are trapped, the nearby metal or pair of metals whose spheres gain most s electrons in r²SCAN. Beside an H, those must also match the metals that hold the electrons in our DFT code. If that leaves no O or no metal, the most changed one is added, which is that within 4 Å whose 1s level the defect moves most, up or down. In, Ga and Zn count as bonded to O within 2.65, 2.35 and 2.5 Å, and to H within 2.45, 2.2 and 2.25, and H to O within 1.3.", "film's_making": "The film is modelled by 8 cubic, periodic and stoichiometric cells of 180 atoms, with no surface and no hydrogen of their own. A learned potential cooled each from a melt, at 10 K/ps from 1,900 to 700 K, at no pressure. r²SCAN relaxed the cells to zero pressure, though a cube keeps a shear stress of about 1 GPa, and aged them: it put a vacancy (neutral, and +2) or a proton at each O, or a hydride beside each metal atom, relaxed, undid that and relaxed again, and kept any form that was over 0.04 eV lower with no O–O or metal–metal bond. A wider search can still find lower ones. A sputtered or ALD film isn't made so, and its structure may differ.", "known_errors": "An initial-state shift can have the wrong sign beside a defect: in our first 450 or so defects, r²SCAN's hole added 0.4 to 1.0 eV at a hydroxyl, and took 0.3 to 1.0 eV from a metal with trapped electrons, 0.2 ± 0.1 from a hydride's metal and 0.1 ± 0.2 from an O beside a vacancy. Beside a charged defect that was alone, with no free carriers, the shifts would be roughly 0.2 eV higher for each positive charge and lower for each negative one, which can be 100% of them, and that isn't added. The few drawn atoms leave the zero of the shifts with a hole unsure by about 0.04 eV, or 8% of a shift of 0.5 eV. In five defects' cells, a cutoff of 600 eV or four k-points moved r²SCAN's shifts by at most 0.01 eV, or 2% of their mean size. Between gases, such shifts were within about 5% of those of PySCF with all electrons, though each metal had only two or three gases. No larger cell was tried, and no second code has repeated a film.", "lab_check": "Against hydroxyls' measured O 1s shifts in eight crystalline hydroxides and oxyhydroxides, r²SCAN's were 14% (0.16 eV) off on average, mostly too small, which passes our bar of 25%. LAK's and HSE06's were 12% off. In amorphous InGaZnO₄, ZnGa₂O₄ and ZnAl₂O₄, seven separations of O 1s from a metal's line, less the same in that metal's own oxide, were 92% (0.23 eV) off in r²SCAN, which misses that bar, though the sources themselves scatter by 0.1 to 0.3 eV. The shifts of metal–metal bonds in GaSe and InSe had the right sign and were 33% too small, but are too few for a test. No shift at a vacancy or a hydride was checked.", "series": "XPS shifts: added H atoms in amorphous In–Ga oxide (In:Ga = 3:1)", "cell": {"name": "cell 5, site 78", "atoms_with_no_defect": "In54 Ga18 O108", "side_Å": 13.21, "film's_density_g/cm³": 6.51}, "charge": "+1", "hydrogen_is": "a hydroxyl", "atoms_within_4_Å_of_the_defect_or_described_below,_by_their_numbers_in_this_cell,_xyz_in_Å": "H 180: 0.00 0.00 0.00; O 77: 0.90 0.16 0.38; O 111: -1.43 -0.17 -1.20; O 175: -0.03 -2.23 1.21; In 20: 0.51 1.34 2.12; O 78: 1.03 -0.31 -2.32; Ga 67: 2.23 0.72 -1.12; O 157: -2.33 0.06 1.31; Ga 64: 1.79 -1.66 1.14; O 147: -0.77 2.46 0.96; In 41: -0.60 1.37 -2.44; In 11: -0.43 -1.80 -2.24; In 53: -2.68 -1.58 0.06; O 113: 1.24 2.17 -1.90; O 161: 3.14 -0.76 0.03; In 0: -2.75 1.74 -0.10; O 139: -0.05 -0.23 3.40; O 106: -1.44 -3.11 -0.97; In 33: -1.26 -1.84 2.86; O 165: -1.51 3.05 -1.48; O 93: 3.36 1.99 -0.23; O 140: 2.59 1.81 2.41; O 178: 2.13 -3.37 0.33", "atoms": [{"line": "O 1s of atom 77", "is": "a hydroxyl's O", "neighbours_(and_how_many_O_each_metal_has)": "Ga at 2.08 Å (6 O), In at 2.14 Å (5 O), Ga at 2.16 Å (5 O); H at 0.992 Å", "from_the_defect_Å": 0.99, "in_the_perfect_film": "Ga at 1.93 Å (6 O), Ga at 1.94 Å (5 O), In at 2.04 Å (5 O)", "moved_from_there_Å": 0.17, "initial-state_shift_in_r²SCAN_eV": 1.05, "of_which_the_change_from_the_perfect_film_eV": 1.6, "shift_with_the_hole_eV": {"r²SCAN": 1.69, "LAK": 1.8, "HSE06": 1.68}}, {"line": "Ga 2p of atom 64", "is": "the most changed metal within 4 Å", "neighbours": "O at 1.83, 1.91, 1.93, 1.96 and 2.16 Å; nearest metal In at 3.13 Å", "from_the_defect_Å": 2.69, "in_the_perfect_film": "O at 1.86, 1.93, 1.94, 1.97 and 2.01 Å; nearest metal Ga at 3.13 Å", "moved_from_there_Å": 0.1, "initial-state_shift_in_r²SCAN_eV": 0.11, "of_which_the_change_from_the_perfect_film_eV": 0.46, "shift_with_the_hole_eV": {"r²SCAN": 0.12, "LAK": 0.14, "HSE06": 0.13}}], "other_atoms_within_4_Å": {"columns": "the atom (and its neighbours), its distance from the defect in Å, its initial-state shift in r²SCAN, and the change in that from the perfect film, in eV", "rows": ["O 111 (In4) 1.87 -0.07 0.32", "O 175 (In2Ga) 2.54 -0.19 0.30", "In 20 (5 O) 2.56 -0.01 0.32", "O 78 (In3Ga) 2.56 0.26 0.08", "Ga 67 (6 O) 2.60 0.21 0.29", "O 157 (In3) 2.67 -0.40 0.09", "O 147 (In3Ga) 2.75 -0.47 0.08", "In 41 (5 O) 2.86 0.41 0.17", "In 11 (5 O) 2.90 0.11 0.14", "In 53 (5 O) 3.11 0.34 0.17", "O 113 (In2Ga) 3.14 0.05 0.11", "O 161 (InGa3) 3.23 0.43 0.47", "In 0 (7 O) 3.25 -0.07 0.05", "O 139 (In4) 3.41 0.03 0.12", "O 106 (In3Ga) 3.56 1.06 0.11", "In 33 (5 O) 3.63 -0.12 0.12", "O 165 (In3Ga) 3.71 0.25 0.04", "O 93 (In3Ga) 3.91 -0.14 0.11", "O 140 (In4) 3.98 0.71 0.26", "O 178 (In3Ga) 4.00 0.43 0.13"]}, "initial-state_shifts_in_r²SCAN_of_the_cell's_107_O_other_than_a_hydroxyl's": {"mean_change_from_the_perfect_film_of_the_13_within_4_Å_eV": 0.17, "greatest_eV": {"here": 1.06, "at_the_same_sites_in_the_perfect_film": 0.96}, "number_over_+0.8_eV": {"here": 1, "at_the_same_sites_in_the_perfect_film": 1}}, "rough_addition_to_the_shifts_beside_the_defect_if_it_were_alone,_with_no_background_or_free_carriers,_as_a_point_charge_in_the_film's_calculated_static_permittivity_eV": 0.17, "mean_seconds_for_one_hole_on_16_vCPUs,_with_the_last_two_starting_from_r²SCAN's_orbitals": {"the start in PBEsol": 275, "r²SCAN": 439, "LAK": 720, "HSE06": 2738}, "run_times": ["r²SCAN ground state, with core levels and field gradients, in VASP, 2 runs (180 to 181 atoms): 562 to 611 s each on 16 vCPUs (AMD EPYC, Intel Xeon).", "single points with a core hole in r²SCAN, then LAK, then HSE06, in VASP, 2 runs (181 atoms): 3,212 to 5,137 s each on 16 vCPUs (Intel Xeon).", "LAK ground state, with core levels and field gradients, in VASP (181 atoms): 1,443 s on 16 vCPUs (AMD EPYC).", "HSE06 ground state, with core levels and field gradients, in VASP (181 atoms): 4,097 s on 16 vCPUs (AMD EPYC)."]}